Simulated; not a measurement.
{"material": "amorphous Hf₀.₉P₀.₁O₂.₀₅ on 3C-SiC", "family": "amorphous insulators on silicon, germanium and other cubic channels", "design": {"channel": "3C-SiC", "host": "Hf", "guest": "P", "share": 0.1, "nitrogen": 0}, "what": "one periodic stack of amorphous Hf₀.₉P₀.₁O₂.₀₅ and 3C-SiC(001), with two interfaces", "formula": "Hf23C60O71P2Si70", "method": "A stack is periodic, with two abrupt interfaces on 3C-SiC(001), and has no native oxide, interlayer, hydrogen or fixed charge. Both of the channel's faces end in Si. The insulator has just enough extra anions to take the electrons of the faces' cut bonds. The insulator was melted and quenched between the faces by the learned potential PET-MAD, with every mass set to 25 u, under restraints that keep the channel whole, its back bonds free of anions, the anions apart and the film unpolarised. Then r²SCAN relaxed it for up to about eight steps at one k-point, with the channel's inner planes held, and lined up the two sides by the potentials at their atoms. The insulator's edges are medians over 6 cells of the glass alone, which PET-MAD quenched and r²SCAN relaxed. They are from PBE0 with 1/ε∞ of exact exchange, in one snapshot of PET-MAD's zero-point and 300 K vibrations. The channel's edges are HSE06's at r²SCAN's lattice, with the valence edge raised as spin–orbit coupling raises r²SCAN's. The code is our DFT code, but for the channel's lattice and spin–orbit shift and the glass's ε∞, which are VASP's.", "check_against_measurements": {"summary": "This method failed its check, against internal photoemission from one group on 12 channels and photoemission from seven groups on silicon. Between channels, a change in the insulator's conduction edge over the channel's valence edge was 0.68 eV off (root mean square), where 0.5 was allowed and predicting no change gives 0.70. A change of insulator was 0.69 eV off for electrons, against 0.64, and 0.87 for holes, against 0.92. Without silica, both were about twice as far off as predicting no change. Against internal photoemission, the conduction edges of insulators other than silica lay 0.5 eV too low on silicon, on average, and 0.5 eV too high on germanium. Barriers for holes were 0.7 eV too high on average, and Al₂O₃'s and HfO₂'s on silicon 0.9 to 2.3 eV too high. Nine of the alloy channels weren't compared, SiGe among them. The channel's gap, which the barrier for electrons subtracts, is unchecked, as are the density, the permittivity and the bonds.", "properties": {}}, "caveats": ["The potential feels no long-range field, and it sets where the ions near the interface end up, and so the interface's dipole. Melting eight pairs again in r²SCAN moved their mean barriers by up to 0.7 eV, and the standard errors leave that out.", "A stack has a gap if r²SCAN gives it over 0.3 eV at its one k-point. The others are averaged in, and the mean is unsound if they are the majority.", "By our own rule, a cell is partly crystallised if its cations' strongest Bragg peak is over half a perfect crystal's. Glassy ones have 0.15 to 0.4 of it, and some lie between.", "The hybrid's gaps of these glasses can miss those of real films by about 2 eV either way. Silica's is 9.9 eV against a measured 8.9 (Afanas'ev and Stesmans, 2000)."], "this_stack": {"electron_barrier_ev": 2.137, "hole_barrier_ev": 2.04, "r2scan_gap_at_one_k_point_ev": 2.452}, "mean_of_all_stacks": {"electron_barrier_ev": 2.408, "hole_barrier_ev": 1.769, "percent_with_a_gap": 100.0}, "partly_crystallised": false, "strongest_bragg_peak_of_the_cations": 0.333, "mean_atom_of_the_channel_faces": {"bonds_to_insulator_anions": 2.0, "bonds_to_insulator_cations": 0.0, "bonds_along_the_face": 0.0, "share_with_under_four_bonds": 0.0}, "largest_force_left_ev_angstrom": 0.119, "quench_ps": 13.8, "structure_from_learned_potential": {"lattice_angstrom": [[8.708, 4.354, 0.0], [-4.354, 8.708, 0.0], [0.0, 0.0, 29.979]], "sites_fractional": [["Si", 0.0263, 0.0211, 0.4412], ["Si", 0.3132, 0.1018, 0.4302], ["Si", 0.2072, 0.3996, 0.4301], ["Si", 0.4853, 0.4936, 0.4305], ["Si", 0.3936, 0.7968, 0.4292], ["Si", 0.6687, 0.8976, 0.4387], ["Si", 0.5909, 0.1945, 0.4309], ["Si", 0.9076, 0.311, 0.4423], ["Si", 0.7612, 0.6031, 0.4389], ["Si", 0.1214, 0.693, 0.4381], ["C", 0.2556, 0.2487, 0.3959], ["C", 0.3507, 0.9493, 0.3956], ["C", 0.4455, 0.6466, 0.3957], ["C", 0.5476, 0.3466, 0.3969], ["C", 0.6456, 0.0439, 0.3985], ["C", 0.7395, 0.7542, 0.4017], ["C", 0.8467, 0.457, 0.4046], ["C", 0.951, 0.1542, 0.4029], ["C", 0.046, 0.8505, 0.4062], ["C", 0.1531, 0.5516, 0.3969], ["Si", 0.0989, 0.2007, 0.3631], ["Si", 0.1955, 0.8996, 0.3632], ["Si", 0.2978, 0.5993, 0.3605], ["Si", 0.4009, 0.2993, 0.3604], ["Si", 0.5, 0.9984, 0.3608], ["Si", 0.5977, 0.7001, 0.362], ["Si", 0.7016, 0.4003, 0.3637], ["Si", 0.8018, 0.0985, 0.3648], ["Si", 0.8971, 0.8012, 0.3663], ["Si", 0.9973, 0.5025, 0.3644], ["C", 0.15, 0.05, 0.3268], ["C", 0.45, 0.15, 0.3268], ["C", 0.35, 0.45, 0.3268], ["C", 0.65, 0.55, 0.3268], ["C", 0.55, 0.85, 0.3268], ["C", 0.85, 0.95, 0.3268], ["C", 0.75, 0.25, 0.3268], ["C", 0.05, 0.35, 0.3268], ["C", 0.95, 0.65, 0.3268], ["C", 0.25, 0.75, 0.3268], ["Si", 0.0, 0.0, 0.2905], ["Si", 0.3, 0.1, 0.2905], ["Si", 0.2, 0.4, 0.2905], ["Si", 0.5, 0.5, 0.2905], ["Si", 0.4, 0.8, 0.2905], ["Si", 0.7, 0.9, 0.2905], ["Si", 0.6, 0.2, 0.2905], ["Si", 0.9, 0.3, 0.2905], ["Si", 0.8, 0.6, 0.2905], ["Si", 0.1, 0.7, 0.2905], ["C", 0.25, 0.25, 0.2542], ["C", 0.35, 0.95, 0.2542], ["C", 0.45, 0.65, 0.2542], ["C", 0.55, 0.35, 0.2542], ["C", 0.65, 0.05, 0.2542], ["C", 0.75, 0.75, 0.2542], ["C", 0.85, 0.45, 0.2542], ["C", 0.95, 0.15, 0.2542], ["C", 0.05, 0.85, 0.2542], ["C", 0.15, 0.55, 0.2542], ["Si", 0.1, 0.2, 0.2179], ["Si", 0.2, 0.9, 0.2179], ["Si", 0.3, 0.6, 0.2179], ["Si", 0.4, 0.3, 0.2179], ["Si", 0.5, 1.0, 0.2179], ["Si", 0.6, 0.7, 0.2179], ["Si", 0.7, 0.4, 0.2179], ["Si", 0.8, 0.1, 0.2179], ["Si", 0.9, 0.8, 0.2179], ["Si", 1.0, 0.5, 0.2179], ["C", 0.15, 0.05, 0.1815], ["C", 0.45, 0.15, 0.1815], ["C", 0.35, 0.45, 0.1815], ["C", 0.65, 0.55, 0.1815], ["C", 0.55, 0.85, 0.1815], ["C", 0.85, 0.95, 0.1815], ["C", 0.75, 0.25, 0.1815], ["C", 0.05, 0.35, 0.1815], ["C", 0.95, 0.65, 0.1815], ["C", 0.25, 0.75, 0.1815], ["Si", 0.0, 0.0, 0.1452], ["Si", 0.3, 0.1, 0.1452], ["Si", 0.2, 0.4, 0.1452], ["Si", 0.5, 0.5, 0.1452], ["Si", 0.4, 0.8, 0.1452], ["Si", 0.7, 0.9, 0.1452], ["Si", 0.6, 0.2, 0.1452], ["Si", 0.9, 0.3, 0.1452], ["Si", 0.8, 0.6, 0.1452], ["Si", 0.1, 0.7, 0.1452], ["C", 0.25, 0.25, 0.1089], ["C", 0.35, 0.95, 0.1089], ["C", 0.45, 0.65, 0.1089], ["C", 0.55, 0.35, 0.1089], ["C", 0.65, 0.05, 0.1089], ["C", 0.75, 0.75, 0.1089], ["C", 0.85, 0.45, 0.1089], ["C", 0.95, 0.15, 0.1089], ["C", 0.05, 0.85, 0.1089], ["C", 0.15, 0.55, 0.1089], ["Si", 0.0999, 0.2014, 0.0729], ["Si", 0.1998, 0.8997, 0.0688], ["Si", 0.2997, 0.6006, 0.0722], ["Si", 0.4016, 0.2975, 0.0741], ["Si", 0.4963, 0.9966, 0.0708], ["Si", 0.5979, 0.7, 0.0717], ["Si", 0.6997, 0.4004, 0.0739], ["Si", 0.8005, 0.1014, 0.0724], ["Si", 0.9031, 0.8034, 0.0712], ["Si", 0.9989, 0.5036, 0.0742], ["C", 0.153, 0.057, 0.0323], ["C", 0.4498, 0.1509, 0.0362], ["C", 0.3539, 0.4462, 0.039], ["C", 0.6513, 0.5475, 0.0373], ["C", 0.5423, 0.8458, 0.0316], ["C", 0.8543, 0.9558, 0.0331], ["C", 0.7483, 0.2533, 0.0374], ["C", 0.0469, 0.3552, 0.0392], ["C", 0.9512, 0.6498, 0.0362], ["C", 0.2455, 0.7448, 0.0305], ["Si", 0.9959, 0.0396, 0.9957], ["Si", 0.3016, 0.1298, 0.9969], ["Si", 0.2003, 0.4007, 0.006], ["Si", 0.506, 0.4819, 0.0027], ["Si", 0.3985, 0.7622, 0.991], ["Si", 0.6987, 0.9014, 0.9998], ["Si", 0.6025, 0.1959, 0.0013], ["Si", 0.8942, 0.3196, 0.0032], ["Si", 0.7988, 0.6041, 0.0022], ["Si", 0.0953, 0.6703, 0.9945], ["Hf", 0.8457, 0.9889, 0.6417], ["O", 0.752, 0.7509, 0.9764], ["Hf", 0.6369, 0.2273, 0.76], ["O", 0.7628, 0.8763, 0.8026], ["O", 0.8153, 0.6702, 0.4856], ["O", 0.1174, 0.7444, 0.673], ["Hf", 0.5307, 0.0388, 0.6754], ["O", 0.4546, 0.1922, 0.7191], ["O", 0.022, 0.7103, 0.9478], ["O", 0.834, 0.2612, 0.7385], ["O", 0.1276, 0.2915, 0.7219], ["O", 0.953, 0.1667, 0.6591], ["O", 0.0354, 0.0589, 0.7913], ["O", 0.7275, 0.4543, 0.6521], ["O", 0.3421, 0.8155, 0.9431], ["Hf", 0.7751, 0.8085, 0.5408], ["O", 0.2673, 0.7033, 0.5903], ["O", 0.314, 0.3773, 0.5581], ["O", 0.3304, 0.4761, 0.732], ["O", 0.4508, 0.1484, 0.4585], ["O", 0.8519, 0.7764, 0.6245], ["O", 0.5536, 0.3402, 0.9751], ["O", 0.8466, 0.4604, 0.9754], ["O", 0.2077, 0.2103, 0.6386], ["O", 0.0573, 0.9319, 0.613], ["O", 0.6844, 0.1429, 0.6469], ["O", 0.5373, 0.7703, 0.7534], ["Hf", 0.5004, 0.6016, 0.7238], ["O", 0.8768, 0.3548, 0.4979], ["O", 0.8484, 0.2949, 0.5823], ["Hf", 0.0029, 0.1258, 0.7271], ["O", 0.2382, 0.2707, 0.9756], ["O", 0.284, 0.983, 0.5518], ["O", 0.2285, 0.4733, 0.6528], ["O", 0.5859, 0.7972, 0.5745], ["O", 0.0618, 0.607, 0.4791], ["Hf", 0.7246, 0.8456, 0.7398], ["O", 0.4448, 0.3166, 0.6336], ["O", 0.5231, 0.8392, 0.4593], ["O", 0.6554, 0.178, 0.8208], ["O", 0.4627, 0.6144, 0.973], ["O", 0.0749, 0.3408, 0.4556], ["O", 0.9817, 0.4787, 0.6682], ["O", 0.8889, 0.951, 0.707], ["O", 0.6181, 0.5376, 0.4596], ["O", 0.0536, 0.513, 0.5809], ["O", 0.0428, 0.9711, 0.9492], ["O", 0.9387, 0.186, 0.9743], ["Hf", 0.0736, 0.9913, 0.5494], ["O", 0.1831, 0.0768, 0.8607], ["O", 0.6525, 0.0512, 0.9747], ["P", 0.0497, 0.0191, 0.8405], ["O", 0.2706, 0.7335, 0.7313], ["O", 0.725, 0.655, 0.7041], ["Hf", 0.6766, 0.6492, 0.6298], ["O", 0.5652, 0.5093, 0.587], ["Hf", 0.3276, 0.9667, 0.899], ["Hf", 0.825, 0.4692, 0.7149], ["O", 0.6411, 0.0344, 0.735], ["Hf", 0.0291, 0.3222, 0.6207], ["O", 0.4888, 0.9653, 0.8629], ["Hf", 0.314, 0.1913, 0.5823], ["Hf", 0.6894, 0.9907, 0.85], ["Hf", 0.7873, 0.1739, 0.5269], ["O", 0.8323, 0.0036, 0.5679], ["Hf", 0.6449, 0.3203, 0.6079], ["O", 0.7323, 0.9371, 0.4873], ["O", 0.0638, 0.8603, 0.8514], ["Hf", 0.3995, 0.8632, 0.5934], ["O", 0.3465, 0.4472, 0.4577], ["O", 0.1004, 0.1898, 0.5645], ["O", 0.6069, 0.2165, 0.5495], ["O", 0.9737, 0.5605, 0.7497], ["O", 0.3656, 0.077, 0.9502], ["O", 0.2634, 0.7559, 0.4596], ["P", 0.2255, 0.8433, 0.6972], ["O", 0.7294, 0.2221, 0.4596], ["Hf", 0.1381, 0.555, 0.7126], ["O", 0.4502, 0.0539, 0.6122], ["Hf", 0.9391, 0.5325, 0.5258], ["O", 0.6506, 0.8789, 0.6623], ["Hf", 0.3089, 0.3053, 0.6907], ["O", 0.3466, 0.8822, 0.6651], ["O", 0.9947, 0.7842, 0.5442], ["O", 0.1633, 0.529, 0.975], ["O", 0.6213, 0.4357, 0.744], ["O", 0.9597, 0.0452, 0.4913], ["O", 0.4798, 0.6331, 0.6573], ["Hf", 0.944, 0.8497, 0.9082], ["O", 0.1661, 0.9766, 0.7134], ["O", 0.9156, 0.0556, 0.8653], ["Hf", 0.3657, 0.5136, 0.603], ["O", 0.7934, 0.6109, 0.5667], ["Hf", 0.0451, 0.7141, 0.6078], ["O", 0.1843, 0.0524, 0.4604], ["O", 0.7499, 0.8741, 0.9004]]}, "structure_after_r2scan": {"lattice_angstrom": [[8.708, 4.354, 0.0], [-4.354, 8.708, 0.0], [0.0, 0.0, 29.979]], "sites_fractional": [["Si", 0.024, 0.0207, 0.4428], ["Si", 0.3099, 0.0993, 0.4304], ["Si", 0.2149, 0.4012, 0.4307], ["Si", 0.4903, 0.4943, 0.4312], ["Si", 0.3976, 0.798, 0.4303], ["Si", 0.6738, 0.8935, 0.4373], ["Si", 0.5846, 0.1893, 0.4333], ["Si", 0.9267, 0.3178, 0.4395], ["Si", 0.7683, 0.5984, 0.4407], ["Si", 0.1254, 0.6907, 0.4407], ["C", 0.255, 0.248, 0.3964], ["C", 0.3508, 0.9487, 0.396], ["C", 0.4476, 0.6473, 0.3966], ["C", 0.5497, 0.3446, 0.3982], ["C", 0.6457, 0.0435, 0.3988], ["C", 0.7426, 0.749, 0.4023], ["C", 0.8513, 0.4567, 0.4038], ["C", 0.9519, 0.155, 0.4039], ["C", 0.0458, 0.8496, 0.408], ["C", 0.155, 0.552, 0.3979], ["Si", 0.1001, 0.2008, 0.3629], ["Si", 0.1961, 0.8989, 0.3638], ["Si", 0.2996, 0.6002, 0.3611], ["Si", 0.4023, 0.2989, 0.3609], ["Si", 0.5002, 0.9983, 0.361], ["Si", 0.5992, 0.6993, 0.3624], ["Si", 0.7025, 0.3993, 0.3641], ["Si", 0.8004, 0.0991, 0.365], ["Si", 0.8978, 0.8, 0.3668], ["Si", 0.0002, 0.5037, 0.364], ["C", 0.15, 0.05, 0.3268], ["C", 0.45, 0.15, 0.3268], ["C", 0.35, 0.45, 0.3268], ["C", 0.65, 0.55, 0.3268], ["C", 0.55, 0.85, 0.3268], ["C", 0.85, 0.95, 0.3268], ["C", 0.75, 0.25, 0.3268], ["C", 0.05, 0.35, 0.3268], ["C", 0.95, 0.65, 0.3268], ["C", 0.25, 0.75, 0.3268], ["Si", 0.0, 0.0, 0.2905], ["Si", 0.3, 0.1, 0.2905], ["Si", 0.2, 0.4, 0.2905], ["Si", 0.5, 0.5, 0.2905], ["Si", 0.4, 0.8, 0.2905], ["Si", 0.7, 0.9, 0.2905], ["Si", 0.6, 0.2, 0.2905], ["Si", 0.9, 0.3, 0.2905], ["Si", 0.8, 0.6, 0.2905], ["Si", 0.1, 0.7, 0.2905], ["C", 0.25, 0.25, 0.2542], ["C", 0.35, 0.95, 0.2542], ["C", 0.45, 0.65, 0.2542], ["C", 0.55, 0.35, 0.2542], ["C", 0.65, 0.05, 0.2542], ["C", 0.75, 0.75, 0.2542], ["C", 0.85, 0.45, 0.2542], ["C", 0.95, 0.15, 0.2542], ["C", 0.05, 0.85, 0.2542], ["C", 0.15, 0.55, 0.2542], ["Si", 0.1, 0.2, 0.2179], ["Si", 0.2, 0.9, 0.2179], ["Si", 0.3, 0.6, 0.2179], ["Si", 0.4, 0.3, 0.2179], ["Si", 0.5, 1.0, 0.2179], ["Si", 0.6, 0.7, 0.2179], ["Si", 0.7, 0.4, 0.2179], ["Si", 0.8, 0.1, 0.2179], ["Si", 0.9, 0.8, 0.2179], ["Si", 1.0, 0.5, 0.2179], ["C", 0.15, 0.05, 0.1815], ["C", 0.45, 0.15, 0.1815], ["C", 0.35, 0.45, 0.1815], ["C", 0.65, 0.55, 0.1815], ["C", 0.55, 0.85, 0.1815], ["C", 0.85, 0.95, 0.1815], ["C", 0.75, 0.25, 0.1815], ["C", 0.05, 0.35, 0.1815], ["C", 0.95, 0.65, 0.1815], ["C", 0.25, 0.75, 0.1815], ["Si", 0.0, 0.0, 0.1452], ["Si", 0.3, 0.1, 0.1452], ["Si", 0.2, 0.4, 0.1452], ["Si", 0.5, 0.5, 0.1452], ["Si", 0.4, 0.8, 0.1452], ["Si", 0.7, 0.9, 0.1452], ["Si", 0.6, 0.2, 0.1452], ["Si", 0.9, 0.3, 0.1452], ["Si", 0.8, 0.6, 0.1452], ["Si", 0.1, 0.7, 0.1452], ["C", 0.25, 0.25, 0.1089], ["C", 0.35, 0.95, 0.1089], ["C", 0.45, 0.65, 0.1089], ["C", 0.55, 0.35, 0.1089], ["C", 0.65, 0.05, 0.1089], ["C", 0.75, 0.75, 0.1089], ["C", 0.85, 0.45, 0.1089], ["C", 0.95, 0.15, 0.1089], ["C", 0.05, 0.85, 0.1089], ["C", 0.15, 0.55, 0.1089], ["Si", 0.1003, 0.2019, 0.0731], ["Si", 0.2004, 0.9004, 0.0691], ["Si", 0.2997, 0.6009, 0.072], ["Si", 0.401, 0.2978, 0.074], ["Si", 0.4966, 0.9968, 0.0708], ["Si", 0.598, 0.7001, 0.0716], ["Si", 0.6997, 0.4001, 0.0739], ["Si", 0.801, 0.1009, 0.0721], ["Si", 0.9032, 0.8032, 0.0711], ["Si", 0.9988, 0.5036, 0.074], ["C", 0.1547, 0.058, 0.0336], ["C", 0.4497, 0.151, 0.0368], ["C", 0.3526, 0.4462, 0.0392], ["C", 0.6506, 0.547, 0.0379], ["C", 0.5433, 0.8464, 0.0321], ["C", 0.8565, 0.9548, 0.0329], ["C", 0.7482, 0.253, 0.0379], ["C", 0.0466, 0.3549, 0.0395], ["C", 0.9505, 0.6502, 0.0363], ["C", 0.2464, 0.7468, 0.0307], ["Si", 1.0, 0.0407, 0.997], ["Si", 0.3027, 0.1288, 0.9972], ["Si", 0.1993, 0.4006, 0.0061], ["Si", 0.5052, 0.482, 0.0035], ["Si", 0.4015, 0.7644, 0.9917], ["Si", 0.7001, 0.9007, 0.9997], ["Si", 0.6017, 0.196, 0.0022], ["Si", 0.8938, 0.3187, 0.0039], ["Si", 0.7972, 0.6037, 0.0025], ["Si", 0.0962, 0.673, 0.9957], ["Hf", 0.9081, 0.9949, 0.6399], ["O", 0.7465, 0.7482, 0.9772], ["Hf", 0.6973, 0.2273, 0.7603], ["O", 0.8114, 0.8675, 0.8065], ["O", 0.8294, 0.647, 0.4891], ["O", 0.175, 0.7445, 0.666], ["Hf", 0.593, 0.0372, 0.6762], ["O", 0.5182, 0.197, 0.7179], ["O", 0.0294, 0.7244, 0.9491], ["O", 0.8956, 0.2606, 0.7397], ["O", 0.1919, 0.2884, 0.7198], ["O", 0.0173, 0.1726, 0.6557], ["O", 0.1079, 0.0595, 0.7897], ["O", 0.7867, 0.4649, 0.655], ["O", 0.3554, 0.82, 0.9429], ["Hf", 0.8193, 0.8155, 0.5372], ["O", 0.3226, 0.7089, 0.5882], ["O", 0.3732, 0.3916, 0.5588], ["O", 0.389, 0.4815, 0.7279], ["O", 0.4415, 0.1472, 0.4597], ["O", 0.9216, 0.7809, 0.6326], ["O", 0.5531, 0.3404, 0.9763], ["O", 0.8462, 0.4595, 0.9765], ["O", 0.2802, 0.2128, 0.6344], ["O", 0.1084, 0.9468, 0.6063], ["O", 0.7438, 0.149, 0.6497], ["O", 0.5925, 0.7729, 0.7536], ["Hf", 0.5647, 0.6008, 0.7248], ["O", 0.8708, 0.3479, 0.4913], ["O", 0.8875, 0.3161, 0.574], ["Hf", 0.0636, 0.1276, 0.725], ["O", 0.2384, 0.27, 0.9765], ["O", 0.3428, 0.9989, 0.5495], ["O", 0.2805, 0.4697, 0.6487], ["O", 0.6377, 0.7981, 0.5762], ["O", 0.0749, 0.6016, 0.4828], ["Hf", 0.7831, 0.8469, 0.742], ["O", 0.5074, 0.3311, 0.6339], ["O", 0.5278, 0.8439, 0.4602], ["O", 0.7062, 0.1772, 0.8217], ["O", 0.4618, 0.6147, 0.9744], ["O", 0.0859, 0.3438, 0.4589], ["O", 0.039, 0.4706, 0.6693], ["O", 0.9395, 0.9625, 0.7076], ["O", 0.6221, 0.538, 0.4604], ["O", 0.1009, 0.5128, 0.5777], ["O", 0.066, 0.9822, 0.9511], ["O", 0.9378, 0.1843, 0.9755], ["Hf", 0.131, 0.0155, 0.5434], ["O", 0.2386, 0.1214, 0.8606], ["O", 0.6519, 0.0515, 0.9762], ["P", 0.1193, 0.0419, 0.8401], ["O", 0.3142, 0.7408, 0.7293], ["O", 0.7853, 0.6572, 0.708], ["Hf", 0.7383, 0.6633, 0.6324], ["O", 0.6336, 0.5183, 0.5876], ["Hf", 0.355, 0.9688, 0.8975], ["Hf", 0.8883, 0.4695, 0.7165], ["O", 0.6945, 0.032, 0.7379], ["Hf", 0.1094, 0.3297, 0.6193], ["O", 0.5276, 0.9615, 0.8657], ["Hf", 0.3991, 0.2017, 0.5782], ["Hf", 0.7238, 0.9903, 0.8502], ["Hf", 0.7983, 0.1729, 0.527], ["O", 0.8482, 0.0067, 0.5701], ["Hf", 0.7065, 0.3319, 0.6118], ["O", 0.7583, 0.9195, 0.4831], ["O", 0.1617, 0.8896, 0.8587], ["Hf", 0.4502, 0.8722, 0.591], ["O", 0.3521, 0.4478, 0.4585], ["O", 0.1545, 0.207, 0.5616], ["O", 0.6224, 0.2186, 0.5581], ["O", 0.0388, 0.5627, 0.7494], ["O", 0.3713, 0.0765, 0.9512], ["O", 0.2678, 0.7574, 0.4611], ["P", 0.2768, 0.843, 0.6922], ["O", 0.7006, 0.1969, 0.4697], ["Hf", 0.1961, 0.5599, 0.7089], ["O", 0.5062, 0.0544, 0.6151], ["Hf", 0.9598, 0.5043, 0.5277], ["O", 0.7091, 0.8763, 0.6635], ["Hf", 0.3715, 0.3065, 0.689], ["O", 0.4035, 0.8774, 0.6626], ["O", 0.0356, 0.8155, 0.5388], ["O", 0.1592, 0.5299, 0.9759], ["O", 0.683, 0.4357, 0.7465], ["O", 0.9682, 0.0589, 0.4939], ["O", 0.5412, 0.6314, 0.6592], ["Hf", 0.9925, 0.8671, 0.9052], ["O", 0.2181, 0.9785, 0.7073], ["O", 0.9766, 0.0565, 0.8611], ["Hf", 0.4302, 0.5256, 0.6029], ["O", 0.8678, 0.6331, 0.5718], ["Hf", 0.0894, 0.7237, 0.5982], ["O", 0.1854, 0.048, 0.4631], ["O", 0.7997, 0.9078, 0.9047]]}, "definitions": "The barrier for holes is the channel's valence edge less the insulator's, and that for electrons is the insulator's conduction edge less the channel's. By our own rule, the glass's valence edge passes over one filled level for every 20 anions, which in oxides usually puts it 0.2 to 0.7 eV under the highest, and with nitrogen can put it further. Its conduction edge passes over up to as many empty levels that are spread over fewer than ten atoms.", "run_times": ["r²SCAN and HSE06 on the channel's crystal in our DFT code (8 atoms): 9 s on 16 vCPUs (AMD EPYC).", "melt, quench and vibrations of the glass with PET-MAD, 6 runs (110 atoms): 2,249 to 2,726 s each on 4 vCPUs (AMD EPYC).", "r²SCAN relaxation of the glass in our DFT code, 6 runs (110 atoms): 255 to 842 s each on 16 vCPUs (AMD EPYC).", "levels of the glass in our DFT code, once with HSE06 and twice with dielectric-dependent PBE0, 6 runs (110 atoms): 584 to 987 s each on 16 vCPUs (AMD EPYC, Intel Xeon).", "melt and quench of the insulator on the channel with PET-MAD, 10 runs (226 atoms): 1,140 to 4,640 s each on 16 vCPUs (AMD EPYC).", "r²SCAN relaxation of the stack in our DFT code, 10 runs (226 atoms): 101 to 424 s each on 16 vCPUs (AMD EPYC, Intel Xeon)."]}